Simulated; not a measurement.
{"formula": "CaRh2B2N", "space_group": "I4/mmm", "property": "electric field gradients and quadrupole couplings", "method": {"name": "r²SCAN", "program": "dft", "known_error": "In our tests on 74 crystals, 83 quadrupole couplings of various elements lay typically 10% from the measured ones, and within 25% four times in five, though small ones can be far off."}, "notes": ["The gradients are for atoms at rest. Vzz is the tensor's principal value of largest size. A coupling is the size of eQVzz/h, for the isotope's tabulated quadrupole moment Q (Stone, IAEA, INDC(NDS)-0833, 2021)."], "caution": "Some of these results are doubtful; see the notes after them.", "values": {"sites": {"Ca": {"Vzz_1e21_V_per_m2": -1.96, "asymmetry": 0.0, "isotope": "43Ca", "quadrupole_coupling_size_MHz": 1.93, "highest_NQR_line_MHz": 0.414}, "Rh": {"Vzz_1e21_V_per_m2": 11.4, "asymmetry": 0.0}, "B": {"Vzz_1e21_V_per_m2": -1.25, "asymmetry": 0.0, "Vzz_axis": "along c (towards a neighbouring N)", "isotope": "11B", "quadrupole_coupling_size_MHz": 1.23, "highest_NQR_line_MHz": 0.613}, "N": {"Vzz_1e21_V_per_m2": 0.09, "asymmetry": 0.0, "isotope": "14N", "quadrupole_coupling_size_MHz": 0.043, "highest_NQR_line_MHz": 0.032}}}, "structure": {"cell": {"a": 3.774, "c": 10.141}, "sites": [["Ca", "2a", 0, 0, 0], ["Rh", "4d", 0, 0.5, 0.25], ["B", "4e", 0, 0, 0.3595], ["N", "2b", 0, 0, 0.5]], "relaxed_in": "r²SCAN", "starting_structure": "a calculated one, made by putting other elements into a structure from the Materials Project or the Crystallography Open Database and relaxing it with the learned potential PET-OMat"}, "ground_state": {"method": "r²SCAN", "program": "dft", "energy_above_hull_meV_per_atom": 21, "magnetic_order": "none"}, "notes_on_the_results": {"notes": ["By Löwdin's projections, B's p orbital along the axis of Vzz holds 0.85 electrons, and the two across it 0.79 each on average. These counts move charge from anions to cations, so they compare only between sites with like neighbours, and to about 0.03 electron. In our tests an imbalance of under 0.2 electron followed the gradient poorly.", "At Ca, Rh and N, a coarser mesh of k-points may change the gradient by up to a quarter, or by 0.04 × 10²¹ V/m² where it is small."]}, "run_times": {"this_property": ["r²SCAN single point with electric field gradients (6 atoms, 5,400 k-points): 7 s on 16 vCPUs (AMD EPYC).", "r²SCAN single point with electric field gradients (6 atoms, 3,087 k-points): 12 s on 4 vCPUs (AMD EPYC).", "r²SCAN single point (6 atoms, 1,200 k-points): 8 s on 4 vCPUs (AMD EPYC).", "Together these used 3.2 vCPU-minutes."]}}